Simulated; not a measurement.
{"formula": "La2FeAl3", "space_group": "P6_3/mmc", "property": "electric field gradients and quadrupole couplings", "method": {"name": "r²SCAN", "program": "dft", "known_error": "In our tests on 74 crystals, none a known magnet or with a U, 83 quadrupole couplings lay typically 10% from the measured ones, but small ones can be far off, and in four salts with nearly degenerate d orbitals Fe's Mössbauer splittings were mostly 1.6 to 3 times too large."}, "notes": ["The gradients are for atoms at rest. Vzz is the tensor's principal value of largest size. A coupling is the size of eQVzz/h, for the isotope's tabulated quadrupole moment Q (Stone, IAEA, INDC(NDS)-0833, 2021).", "The gradients are those of the magnetic state, whose order, uneven filling of the orbitals or slight distortion can give a site a gradient or an asymmetry that the structure's symmetry forbids. Where it makes a site's atoms differ, the largest is given. An NQR line leaves out the hyperfine field of that order, which would split it.", "The remaining notes are on the crystal's structure and ground state.", "r²SCAN puts the magnetic metals Cr, Fe and Co too low in energy beside many of their compounds, so one that has been made can seem unstable, most of all where that element is among its competing phases.", "r²SCAN can give a metal moments that are too large, or that the real one lacks, and can choose the wrong order."], "caution": "Some of these results are doubtful; see the notes after them.", "values": {"sites": {"La": {"Vzz_1e21_V_per_m2": 13.0, "asymmetry": 0.01, "isotope": "139La", "quadrupole_coupling_size_MHz": 65.0, "highest_NQR_line_MHz": 13.9}, "Fe": {"Vzz_1e21_V_per_m2": -3.73, "asymmetry": 0.07}, "Al": {"Vzz_1e21_V_per_m2": -1.7, "asymmetry": 0.91, "Vzz_axis": "along c", "isotope": "27Al", "quadrupole_coupling_size_MHz": 6.03, "highest_NQR_line_MHz": 1.62}}}, "structure": {"cell": {"a": 5.804, "c": 8.891}, "sites": [["La", "4f", "1/3", "2/3", 0.0625], ["Fe", "2a", 0, 0, 0], ["Al", "6h", 0.8402, 0.6804, 0.25]], "relaxed_in": "r²SCAN", "starting_structure": "a calculated one from the Alexandria database"}, "ground_state": {"method": "r²SCAN", "program": "dft", "energy_above_hull_meV_per_atom": 79, "magnetic_order": "antiferromagnetic"}, "notes_on_the_results": {"notes": ["By Löwdin's projections, Al's p orbital along the axis of Vzz holds 0.89 electrons, and the two across it 0.72 each on average. These counts move charge from anions to cations, so they compare only between sites with like neighbours, and to about 0.03 electron. In our tests an imbalance of under 0.2 electron followed the gradient poorly.", "At La and Fe, a coarser mesh of k-points may change the gradient by up to a quarter, or by 0.04 × 10²¹ V/m² where it is small.", "Where the asymmetry is near 1, Vzz's sign and axis say little.", "The remaining notes are on the crystal's structure and ground state.", "A non-collinear magnetic order, of which none was calculated, is likely to be lower."]}, "run_times": {"this_property": ["r²SCAN single point with electric field gradients, 2 runs (24 atoms, spin-polarised): 1.7 min (168 k-points) and 2.7 min (400 k-points) on 16 vCPUs (AMD EPYC).", "r²SCAN single point (24 atoms, 300 k-points, spin-polarised): 2.9 min on 16 vCPUs (AMD EPYC).", "Together these used 1.9 vCPU-hours."]}}